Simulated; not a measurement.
{"formula": "Cs5PdO2Se", "space_group": "P4/mmm", "property": "magnetic ground state among collinear orders", "method": {"name": "r²SCAN+rVV10", "program": "dft", "known_error": "On metals with no moment on V to Ni or in an f shell in our tests, it told rightly whether a magnet has a net moment or is an antiferromagnet in 4 of 7, gave moments to 7 of 18 that have no magnetic order, and made weak magnets' moments several times too large. Its competing phases and elements may have used any of our builds. Put on one zero, their energies agreed within 0.13 meV per atom in nine of ten, but about one magnetic run in fifty ended in another state."}, "notes": ["The moments are spins alone, and a site's is that within a sphere whose radius is about 0.4 of its atom's shortest bond.", "r²SCAN+rVV10 can give a metal moments that are too large, or that the real one lacks, and can choose the wrong order."], "caution": "Some of these results are doubtful; see the notes after them.", "structure": {"cell": {"a": 5.78, "c": 9.677}, "sites": [["Cs", "1a", 0, 0, 0], ["Cs", "4i", 0, 0.5, 0.2624], ["Pd", "1b", 0, 0, 0.5], ["O", "2g", 0, 0, 0.3004], ["Se", "1c", 0.5, 0.5, 0]], "relaxed_in": "r²SCAN+rVV10", "starting_structure": "a calculated one from the Alexandria database"}, "values": {"magnetic_order": "ferromagnetic", "kind_of_order_is_decided_in_this_method": false, "net_moment_μB_per_formula_unit": 1.0, "magnetisation_T": 0.036, "site_moments_μB": {"Pd": 0.41, "O": 0.26}, "spin_polarisation_at_fermi_level_percent": -100, "whole_band_gap_of_the_insulating_spin_eV": 1.54, "list_of_orders": [{"order": "spins opposed in none of the Pd–Pd pairs at 5.78 Å and half at 9.68 Å", "energy_meV_per_magnetic_atom": -0.1}, {"order": "spins opposed in none of the Pd–Pd pairs at 5.78 Å and all at 9.68 Å", "energy_meV_per_magnetic_atom": -0.1}, {"order": "parallel spins", "energy_meV_per_magnetic_atom": 0}, {"order": "spins opposed in 1/4 of the Pd–Pd pairs at 5.78 Å and all at 9.68 Å", "energy_meV_per_magnetic_atom": 8.0}, {"order": "spins opposed in all of the Pd–Pd pairs at 5.78 Å and all at 9.68 Å", "energy_meV_per_magnetic_atom": 80}]}, "ground_state": {"method": "r²SCAN+rVV10", "program": "dft", "energy_above_hull_meV_per_atom": 26}, "notes_on_the_results": {"notes": ["By their coarse meshes of k-points, the list's energies can be several meV off.", "The polarisation is averaged over about 0.1 eV, and is negative since it favours the minority spin.", "The magnetic order is undecided, since the lowest states are too close to rank with confidence. One of them has opposed spins and no net moment, and the values are for another.", "This is the lowest state found from nine collinear starts. The list's distances and energies, per Pd, are from rougher runs with fewer k-points, on the structure relaxed from parallel spins. With the full k-points, and relaxed only where that promised a gain, the best other state lies 0.2 meV per Pd higher. The list leaves out further states, from +14.4 up.", "It is a half-metal, with its gap in the majority spin."]}}